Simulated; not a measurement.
{"formula": "Fe2B", "space_group": "Fddd", "property": "magnetocrystalline anisotropy and orbital moments", "method": {"name": "r²SCAN with spin–orbit coupling, in the projected form, by second variation, summed by tetrahedra, without the spins' canting", "program": "dft", "known_error": "On 20 ferromagnetic metals in our tests, given their measured structures and orders, it had the measured easy direction for 16 and the anisotropy constant within a factor of two for 10, but another order can reverse its sign. r²SCAN has no unique form for spins that can tilt. On 60 random magnets with small cells, in the DFT code but with smearing, older PAW data and coarser k-meshes, the spin–orbit part in its multicollinear form, which we trust less, differed from the projected form's by a median of 21%, and had the other sign for 6."}, "notes": ["The anisotropy is for 0 K, and includes the dipolar energy. We haven't tested the orbital moments against measurements.", "An element's sites are numbered as they come in the structure.", "The remaining notes are on the crystal's structure and ground state.", "r²SCAN puts the magnetic metals Cr, Fe and Co too low in energy beside many of their compounds, so one that has been made can seem unstable, most of all where that element is among its competing phases.", "r²SCAN can give a metal moments that are too large, or that the real one lacks, and can choose the wrong order."], "caution": "Some of these results are doubtful; see the notes after them.", "values": {"anisotropy_constant_MJ_per_m3": 0.0033, "anisotropy_energy_meV_per_magnetic_atom": 0.0003, "easy_axis": "b", "hard_axis": "c", "direction_is_clear_of_the_k_point_error": false, "spin_magnetisation_T": 2.0, "orbital_moments_μB": {"spins along b": {"Fe1": 0.061, "Fe2": 0.062, "B": -0.003}, "spins along a": {"Fe1": 0.059, "Fe2": 0.066, "B": -0.002}}}, "measured": ["Measured on Fe2B (I4/mcm): magnetic anisotropy constant 0.43 MJ/m³ (magnitude only).", "Measured on Fe2B (tetragonal, I4/mcm): magnetic anisotropy constant -0.43 MJ/m³ (293 K).", "Measured on Fe2B (I4/mcm): saturation magnetisation 1.51 T (293 K)."], "structure": {"origin_choice": 2, "cell": {"a": 4.178, "b": 7.263, "c": 14.507}, "sites": [["Fe", "16f", 0.125, 0.2912, 0.125], ["Fe", "16g", 0.125, 0.125, 0.5418], ["B", "16g", 0.125, 0.125, -0.0001]], "relaxed_in": "r²SCAN", "starting_structure": "a calculated one from the Alexandria database"}, "ground_state": {"method": "r²SCAN", "program": "dft", "energy_above_hull_meV_per_atom": 6, "magnetic_order": "ferromagnetic"}, "notes_on_the_results": {"notes": ["Spin–orbit coupling is added to the collinear state by second variation. In r²SCAN the spin moments within atomic spheres are Fe1 2.49, Fe2 2.48, B −0.16 μB.", "The easiest direction comes out as b. Spins along a cost 0.0003 meV per magnetic atom more, and along c, the hardest, 0.0074. The barrier between the first two is K = 0.003 MJ/m³, to within about 0.050 from the k-points and how they are summed. K is too near its error, so which direction is easier isn't settled.", "In meV per magnetic atom, the energy along a less that along b is made of −0.0024 from spin–orbit coupling in second variation with smearing, −0.0040 from removing the smearing and +0.0067 from the dipolar fields between the atoms (without a sample's shape). Half the change in each element's spin–orbit energy is Fe −0.0029, B −0.0001. That splits what two elements cause together equally between them, and would add up to the first part if second order were exact. The shares leave out what removing the smearing adds, so they are at best a rough guide to which element causes the anisotropy.", "Orbital moments are means over a site's atoms, projected on orthogonalised (Löwdin) atomic orbitals, in second variation, and positive where parallel to the atom's spin.", "The anisotropy field 2|K|/M would be 0.0041 T and the hardness 0.03, but no field, magnetic hardness or energy product is given as a value, since K's sign isn't settled.", "The dipolar part is summed over the spin density of the run without spin–orbit coupling. It leaves out each atom's field on itself, taking an atom to be all the points that lie nearest to it. With touching spheres as the atoms, it would be +0.0065 meV per magnetic atom, in place of +0.0067.", "In its projected form, r²SCAN sees the spin density only along the direction that is being tested, so a tilt of the spins away from that direction has no exchange field. Symmetry lets the spins cant when they lie along some of these directions. The projected form leaves out the energy of that canting, which can exceed the whole anisotropy, and reverse its sign.", "The finest k-mesh has 2,592 points. The directions' energies are summed on it by tetrahedra, which have no smearing but converge more slowly with the k-mesh. The density, the spin and orbital moments and the elements' shares have a Gaussian smearing of 0.1 eV. The PAW data and the cutoff, of 561 eV, are the defaults of the DFT code.", "The remaining notes are on the crystal's structure and ground state.", "The crystal lies 6 meV per atom above another structure of this formula, a measured one (COD 1511153) in space group I4/mcm."]}, "run_times": {"this_property": ["r²SCAN single point (12 atoms, 324 k-points, spin-polarised): 29 s on 4 vCPUs (Intel Xeon).", "NumPy and SciPy, dipolar sum over the spin density: 7 s on 4 vCPUs (Intel Xeon).", "r²SCAN single point with force-theorem magnetic anisotropy, continued from the converged state (12 atoms, 324 k-points, 2,592-point k-mesh for the non-self-consistent bands, spin-polarised): 5.4 min on 4 vCPUs (Intel Xeon).", "Together these used 24 vCPU-minutes."]}}